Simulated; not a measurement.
{"formula": "Ba2CrO4", "space_group": "P2_1/c", "property": "orbital make-up of the electronic states", "method": {"name": "r²SCAN+U (U = 1 eV on Cr), with Löwdin's projections of the states", "program": "our DFT code", "known_error": "In our tests on eleven compounds of Cr to Ni, VASP's U, which acts on other orbitals than our DFT code's, gave the d states 1 to 9 points more of the valence edge, in one made the lowest empty state another band's, and moved the d states' centre up by up to 0.4 eV and the anion's p down by up to 0.6 in the five where those were compared, while another choice of orbitals often changes a share by 10 to 60% of itself."}, "notes": ["Our DFT code projects the states on free atoms' orbitals, made orthogonal by Löwdin's method, and our own script averages over energy, so counts and shares are approximate.", "A shell's centre is the mean energy of the middle 80% of its filled states, over all its element's atoms, and its marks are the means around their 10% and 90% points. Its count includes its share of the bonds, so a formally empty shell has one too.", "What a shell has below the lowest energy that is counted, as in the 2s bands of N, O and F, is left out, so its count can be short.", "Energies are from the valence-band top, and states are counted down to −12 eV, or −17 for Ba 5p. A shell may have gaps between its marks, so its centre is a mean and needn't be a level. Weight in a distant band can pull a mark far out, and the centre too.", "The U lowers the filled states of the shell that it acts on and raises the empty ones, so these figures depend on its size.", "The shares of the highest filled and the lowest empty state are means over any states that are degenerate with them. Those within 0.3 eV can differ, since a flatter band nearby can outweigh that state.", "The rest of the states lies in shells that aren't named, such as most elements' outer s, or in no orbital, as between the atoms. Most metals' empty p shells aren't projected on, so their neighbours' counts and shares take in part of that weight.", "The empty d shell of Ba is projected on for the shares, and not for the counts.", "The d shell of Ba is wide enough to take in part of the neighbours' states, so its weight in the filled states can be too high.", "These states are calculated without spin–orbit coupling, which would split Ba 5p.", "The remaining notes are on the crystal's structure and ground state.", "In our tests on oxides, the gap in r²SCAN with a U missed measured ones by 0.5 eV on average, and was about as often too wide as too narrow.", "r²SCAN+U can choose the wrong magnetic order, or give one to a crystal that really has none."], "caution": "The crystal's structure or ground state is in some doubt; see the notes after the results.", "values": {"filled_shells": {"Ba 5p": {"electrons_per_atom": 5.9, "centre_eV": -12.42, "lower_mark_eV": -12.9, "upper_mark_eV": -11.4}, "Cr 3d": {"electrons_per_atom": 4.0, "centre_eV": -3.7, "lower_mark_eV": -5.2, "upper_mark_eV": -0.2}, "O 2p": {"electrons_per_atom": 5.1, "centre_eV": -3.56, "lower_mark_eV": -4.7, "upper_mark_eV": -2.1}}, "shares_within_0.3_eV_of_the_valence_band_top_percent": {"Cr 3d": 49, "O 2p": 42, "Ba 5d": 5, "the rest": 4}, "shares_within_0.3_eV_of_the_conduction_band_bottom_percent": {"Cr 3d": 53, "O 2p": 26, "Ba 5d": 13, "the rest": 8}, "shares_of_the_highest_filled_state_percent": {"Cr 3d": 48, "O 2p": 45, "Ba 5d": 3, "the rest": 3}, "shares_of_the_lowest_empty_state_percent": {"Cr 3d": 47, "Ba 5d": 23, "O 2p": 21, "the rest": 9}}, "structure": {"cell": {"a": 5.973, "b": 7.636, "c": 11.802, "beta": 117.62}, "sites": [["Ba", "4e", 0.0358, -0.0024, 0.3036], ["Ba", "4e", 0.3156, 0.6533, 0.5742], ["Cr", "4e", 0.3367, 0.2184, 0.5803], ["O", "4e", 0.1476, 0.178, 0.1403], ["O", "4e", 0.2199, 0.1848, 0.9246], ["O", "4e", 0.2993, 0.5089, 0.0758], ["O", "4e", 0.3451, 0.7169, 0.3346]], "relaxed_in": "r²SCAN+U (U = 1 eV on Cr)", "starting_structure": "a guess, made by putting other elements into another crystal's structure, and relaxing or resizing it with learned potentials"}, "ground_state": {"method": "r²SCAN+U", "program": "our DFT code", "energy_above_hull_meV_per_atom": 0, "magnetic_order": "antiferromagnetic", "kind_of_order_is_decided_in_this_method": false}, "notes_on_the_results": {"notes": ["The highest energy at which Ba 5p holds most of the states is −11.89 eV, and the next band begins 6.50 eV above that.", "The remaining notes are on the crystal's structure and ground state.", "The magnetic order is undecided, since the lowest states are too close to rank with confidence.", "The gap depends on the order: in r²SCAN+U and on the same k-points, another state, with a net moment of 1.0 μB per formula unit, has a gap that is 0.12 eV narrower.", "The electrons with a U may settle in several states, and this is the lowest that a search found in this cell."]}, "run_times": {"this_property": ["Our DFT code, r²SCAN+U single point with density of states, 2 runs (28 atoms, 60 k-points, 480-point k-mesh for the density of states, spin-polarised): 12 to 17 min each on 16 vCPUs (AMD EPYC).", "Of these, the runs added for the analysis of the shells (methods run: r²SCAN+U) used 4.5 vCPU-hours.", "Of these, the runs added for the analysis of the band edges (methods run: r²SCAN+U) used 3.2 vCPU-hours.", "A calculation may also rest on runs that weren't added for it."]}}